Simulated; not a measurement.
{"material": "amorphous SiO₂/largely crystalline HfO₂ with an oxide layer of 50% Sc and 50% Y", "family": "dipole layers between amorphous silica and largely crystalline hafnia", "design": {"dopant": "Y", "codopant": "Sc", "share": 50}, "added_cations_1e14_per_cm2": {"Sc": 3.63, "Y": 3.63}, "method": "Learned potentials made this structure. NEP89 quenched the two films, and PET-MAD relaxed them, and then, with every mass set to 25 u, melted the middle of the stack at 5000 K, held it at 3200 K for 4.5 ps, cooled it to 1400 K in 9 ps and then to 100 K, and relaxed it. r²SCAN at 500 eV (PAW, Γ point, dipole correction) then relaxed it for up to 12 steps, towards 0.12 eV/Å. Atoms tagged 0 stayed where the potentials put them, and those tagged 2 moved as one body. The undoped stacks' and crystalline oxides' values were calculated beforehand in the DFT code, with the same PAW files. A threshold shift is the vacuum step of a blank, which is the same stack with a layer of HfO₂, less this stack's.", "check_against_measurements": "This method missed its check: for six elements, differences between mean shifts were 0.32 V off, where 0.25 was allowed and predicting no change gives 0.44. That supports a large change's direction, and not its size. The other quantities are unchecked. Measured with Sc alone, in other stacks: −0.05 V for a whole film of its oxide, with fixed charge taken out (Adachi et al., ECS Transactions 11(4), 157, 2007). Measured with Y alone, in other stacks: −0.14 V for 0.1 nm of its oxide, and −0.22 V for 0.7 nm (Zheng et al., IEEE Transactions on Electron Devices, 2022).", "limits": "There is no silicon channel, gate metal or fixed charge, and the layer was put at the interface by hand. The potentials have no explicit long-range electrostatics. PET-MAD's energies favour large dipoles more than r²SCAN's do, so it probably exaggerates differences between layers. The slab's free faces can set its gap. The melt's height is fixed by an assumed volume for each oxide, which the added thickness mostly repeats.", "note": "This is one small glass. Its step scatters from glass to glass by 0.6 to 1.2 V, depending on the layer, so only the mean of many is a prediction. A state's shares are as the DFT code divides it among the atoms, and another division would give other shares.", "zero_of_the_shifts": "The blank only adds HfO₂ to HfO₂, which should shift nothing, yet its vacuum step lies 0.26 ± 0.05 V from that of the stack with no layer, for an unknown cause. So the zero of these shifts is unsure by about that much, and those from the blank were mostly more negative than the measured ones.", "threshold_shift_of_all_cells_V": {"mean": -0.287, "standard_error": 0.081, "cells": 128, "mean_from_the_stack_with_no_layer": -0.023}, "r2SCAN": {"vacuum_step_hafnia_less_silica_eV": -2.302, "slab_gap_eV": 1.896, "highest_filled_state_shares": {"O": 0.94, "Si": 0.06, "Hf": 0.0, "Sc": 0.0, "Y": 0.0}, "lowest_empty_state_shares": {"O": 0.39, "Si": 0.0, "Hf": 0.61, "Sc": 0.0, "Y": 0.0}, "threshold_shift_V": 0.48, "largest_force_left_eV_per_angstrom": 0.105, "dopants": {"Sc": {"effective_coordination_number": 5.0, "oxygen_bond_angstrom": 2.096, "share_of_its_oxygens_on_Si": 0.41, "share_of_its_oxygens_on_Hf": 0.59}, "Y": {"effective_coordination_number": 5.34, "oxygen_bond_angstrom": 2.262, "share_of_its_oxygens_on_Si": 0.53, "share_of_its_oxygens_on_Hf": 0.42}}, "Si_O_Si_bridges": 40, "oxygens_on_one_Si": 15, "O_O_bonds": 0}, "structure_from_the_learned_potentials": {"cell_angstrom": [10.5, 10.5, 29.0], "elements": "O O Si O O O O O O Si Si Si Si O O Si O Si O O O Si Si O O Si O O Si O O O O Si O Si Si O O Si O O O O O O O O Si O O O Si O O O O Si Si Si Si O Si Si O O O O O Si O O Hf O O Hf O Hf Hf O O O Hf Hf O O Hf O Hf O Hf O O O Hf O Hf O O O O O Hf O O O O O O O O O O O O O O O O Hf O O Hf Hf O O O Hf O O Hf Hf O O O Hf O O Hf Hf O Hf Hf Hf O Sc O O Y O Sc O Sc Y O Y O O O O O O Sc Y", "tags": "11001001010010001110111011101010100111100110100101100101011000010011101021212121212121112222221211111221222211121111211111121122221122221221212211111111111111111111", "positions_angstrom": [[8.531, 5.616, 17.884], [4.235, 8.6, 9.894], [0.344, 5.976, 6.244], [9.718, 9.804, 5.433], [4.348, 2.392, 10.491], [4.152, 6.838, 7.931], [7.251, 0.693, 5.317], [8.902, 4.426, 11.679], [0.529, 8.757, 7.552], [7.156, 9.856, 11.387], [0.458, 9.596, 8.924], [3.5, 6.407, 6.504], [5.192, 5.6, 11.967], [6.832, 5.11, 6.794], [0.654, 3.058, 7.976], [5.507, 4.121, 6.663], [7.082, 10.254, 9.813], [9.374, 8.931, 13.12], [8.04, 5.535, 9.256], [6.113, 8.684, 7.937], [2.968, 1.695, 7.77], [5.242, 3.554, 9.799], [7.674, 4.844, 10.689], [4.323, 5.068, 6.047], [8.45, 8.247, 14.271], [1.374, 10.287, 16.112], [1.527, 6.009, 13.074], [5.189, 3.599, 8.171], [1.663, 1.92, 8.564], [5.562, 2.706, 5.791], [6.788, 5.906, 11.606], [8.28, 10.356, 7.52], [1.743, 2.079, 10.231], [6.818, 10.139, 8.204], [4.544, 0.043, 5.401], [2.932, 2.424, 11.317], [1.734, 4.461, 13.26], [5.828, 9.063, 11.84], [0.578, 9.132, 10.376], [5.759, 1.071, 5.954], [3.595, 9.379, 7.551], [5.255, 5.142, 13.532], [6.807, 3.508, 10.308], [9.48, 6.137, 7.174], [0.262, 3.721, 13.477], [8.721, 3.647, 7.524], [3.735, 7.748, 5.542], [0.435, 8.574, 13.137], [0.486, 8.895, 5.917], [8.509, 5.023, 14.333], [4.259, 6.932, 11.958], [1.92, 6.02, 6.722], [4.563, 8.34, 8.355], [6.728, 8.384, 16.257], [1.916, 9.595, 5.473], [4.686, 4.87, 10.602], [0.292, 7.362, 5.348], [4.366, 8.483, 11.488], [8.145, 1.013, 13.646], [8.717, 0.44, 6.049], [3.476, 9.358, 5.923], [0.119, 4.393, 5.766], [10.071, 3.192, 6.76], [9.166, 4.008, 13.239], [9.642, 1.796, 6.047], [0.574, 0.648, 8.548], [7.885, 2.86, 18.545], [2.814, 1.31, 12.444], [7.23, 0.669, 12.342], [8.234, 5.179, 7.661], [8.471, 8.921, 11.73], [5.866, 0.78, 7.55], [6.622, 5.918, 22.156], [9.745, 3.125, 16.6], [4.873, 7.032, 21.865], [6.822, 7.088, 17.768], [6.62, 4.545, 23.628], [4.712, 4.322, 19.591], [1.374, 3.254, 23.256], [10.166, 8.407, 19.855], [3.124, 4.545, 23.627], [6.645, 0.315, 19.97], [8.373, 8.505, 23.252], [3.246, 1.683, 18.328], [1.376, 9.76, 21.67], [3.037, 3.108, 19.806], [8.404, 4.488, 19.6], [8.272, 0.38, 17.807], [3.122, 5.918, 22.154], [3.122, 9.795, 23.628], [10.123, 0.672, 22.152], [10.123, 4.548, 23.629], [3.123, 2.104, 23.683], [6.623, 7.354, 23.681], [1.499, 9.472, 19.506], [1.374, 4.509, 21.672], [10.226, 6.966, 18.436], [1.27, 5.446, 18.008], [3.259, 6.907, 16.115], [7.57, 0.526, 15.08], [4.466, 5.206, 17.854], [8.371, 4.51, 21.673], [8.373, 3.254, 23.256], [1.195, 1.247, 15.463], [10.123, 2.106, 23.68], [3.122, 7.354, 23.679], [4.873, 1.783, 21.866], [10.123, 7.357, 23.68], [8.46, 2.585, 13.621], [3.172, 0.359, 19.998], [6.765, 8.29, 19.562], [8.371, 9.759, 21.668], [5.206, 2.53, 18.814], [10.146, 0.443, 19.79], [1.27, 2.527, 18.151], [1.964, 0.026, 17.697], [8.372, 7.034, 21.865], [3.071, 5.633, 20.006], [6.567, 5.364, 19.89], [6.504, 1.595, 17.638], [5.018, 7.89, 14.286], [6.411, 2.99, 16.229], [9.778, 1.916, 18.277], [6.622, 0.669, 22.156], [3.403, 2.75, 16.661], [10.094, 5.709, 20.037], [10.122, 9.798, 23.622], [1.374, 8.504, 23.252], [4.872, 9.756, 21.671], [1.374, 1.786, 21.865], [8.39, 9.586, 19.523], [1.346, 4.174, 19.57], [4.874, 4.507, 21.67], [6.624, 2.104, 23.682], [6.623, 9.795, 23.627], [4.873, 8.502, 23.254], [6.534, 5.786, 16.118], [8.372, 1.785, 21.864], [3.122, 0.669, 22.156], [3.055, 6.776, 18.126], [1.372, 7.034, 21.864], [4.98, 9.429, 19.545], [10.122, 5.92, 22.156], [4.874, 3.253, 23.254], [9.528, 0.112, 13.368], [8.485, 9.472, 16.028], [2.499, 9.466, 15.282], [3.171, 8.348, 19.699], [1.332, 10.374, 12.127], [2.588, 3.852, 12.025], [6.69, 6.935, 14.414], [3.089, 9.087, 12.246], [1.374, 3.056, 16.019], [4.538, 4.469, 15.697], [1.363, 7.999, 18.014], [2.59, 7.582, 13.885], [8.646, 8.173, 17.841], [10.025, 3.213, 19.808], [4.919, 0.156, 17.751], [4.882, 7.888, 18.021], [2.478, 4.175, 14.7], [10.43, 9.602, 16.235], [8.054, 4.217, 16.132], [4.528, 8.908, 16.056]]}, "structure_after_r2SCAN": {"cell_angstrom": [10.5, 10.5, 29.0], "elements": "O O Si O O O O O O Si Si Si Si O O Si O Si O O O Si Si O O Si O O Si O O O O Si O Si Si O O Si O O O O O O O O Si O O O Si O O O O Si Si Si Si O Si Si O O O O O Si O O Hf O O Hf O Hf Hf O O O Hf Hf O O Hf O Hf O Hf O O O Hf O Hf O O O O O Hf O O O O O O O O O O O O O O O O Hf O O Hf Hf O O O Hf O O Hf Hf O O O Hf O O Hf Hf O Hf Hf Hf O Sc O O Y O Sc O Sc Y O Y O O O O O O Sc Y", "tags": "11001001010010001110111011101010100111100110100101100101011000010011101021212121212121112222221211111221222211121111211111121122221122221221212211111111111111111111", "positions_angstrom": [[8.523, 5.565, 17.5], [4.239, 8.673, 9.873], [0.344, 5.976, 6.244], [9.718, 9.804, 5.433], [4.294, 2.458, 10.518], [4.152, 6.838, 7.931], [7.251, 0.693, 5.317], [8.837, 4.382, 11.557], [0.529, 8.757, 7.552], [7.138, 9.919, 11.323], [0.458, 9.596, 8.924], [3.5, 6.407, 6.504], [5.083, 5.61, 11.797], [6.832, 5.11, 6.794], [0.654, 3.058, 7.976], [5.507, 4.121, 6.663], [7.033, 10.372, 9.791], [9.354, 9.04, 13.033], [7.988, 5.564, 9.233], [6.113, 8.684, 7.937], [3.013, 1.735, 7.876], [5.188, 3.56, 9.758], [7.592, 4.858, 10.634], [4.323, 5.068, 6.047], [8.48, 8.095, 14.012], [1.304, 10.209, 15.755], [1.174, 6.093, 12.898], [5.189, 3.599, 8.171], [1.661, 1.908, 8.57], [5.562, 2.706, 5.791], [6.709, 5.937, 11.548], [8.28, 10.356, 7.52], [1.718, 1.942, 10.287], [6.818, 10.139, 8.204], [4.544, 0.043, 5.401], [2.87, 2.551, 11.297], [1.524, 4.561, 13.024], [5.974, 8.88, 11.716], [0.705, 9.152, 10.365], [5.759, 1.071, 5.954], [3.595, 9.379, 7.551], [5.094, 5.013, 13.285], [6.728, 3.517, 10.321], [9.48, 6.137, 7.174], [0.147, 3.65, 13.313], [8.721, 3.647, 7.524], [3.735, 7.748, 5.542], [0.439, 8.888, 13.059], [0.486, 8.895, 5.917], [8.438, 5.064, 14.121], [4.117, 6.923, 11.796], [1.92, 6.02, 6.722], [4.563, 8.34, 8.355], [6.736, 8.343, 15.923], [1.916, 9.595, 5.473], [4.625, 4.943, 10.406], [0.292, 7.362, 5.348], [4.431, 8.483, 11.446], [7.781, 1.06, 13.694], [8.717, 0.44, 6.049], [3.476, 9.358, 5.923], [0.119, 4.393, 5.766], [10.071, 3.192, 6.76], [9.052, 3.965, 13.106], [9.642, 1.796, 6.047], [0.574, 0.648, 8.548], [7.849, 2.823, 18.077], [2.827, 1.598, 12.571], [6.985, 0.686, 12.336], [8.234, 5.179, 7.661], [8.586, 9.208, 11.594], [5.866, 0.78, 7.55], [6.585, 5.846, 21.732], [9.693, 3.024, 16.198], [4.836, 6.959, 21.441], [6.796, 7.041, 17.424], [6.584, 4.473, 23.204], [4.676, 4.242, 19.161], [1.337, 3.182, 22.832], [10.141, 8.348, 19.47], [3.087, 4.473, 23.203], [6.613, 0.269, 19.568], [8.336, 8.432, 22.828], [3.218, 1.639, 17.902], [1.338, 9.688, 21.246], [3.0, 3.056, 19.38], [8.374, 4.419, 19.183], [8.269, 0.327, 17.436], [3.085, 5.846, 21.73], [3.085, 9.723, 23.204], [10.086, 0.599, 21.728], [10.086, 4.476, 23.205], [3.086, 2.032, 23.259], [6.586, 7.282, 23.257], [1.468, 9.428, 19.098], [1.337, 4.437, 21.249], [10.203, 6.933, 18.036], [1.23, 5.418, 17.606], [3.217, 6.893, 15.735], [7.061, 0.612, 15.098], [4.338, 5.123, 17.453], [8.334, 4.437, 21.25], [8.336, 3.182, 22.832], [1.065, 1.107, 14.994], [10.086, 2.034, 23.256], [3.085, 7.282, 23.255], [4.836, 1.711, 21.442], [10.086, 7.285, 23.256], [8.263, 2.595, 13.579], [3.132, 0.311, 19.586], [6.727, 8.252, 19.199], [8.334, 9.687, 21.244], [5.159, 2.483, 18.333], [10.113, 0.393, 19.42], [1.23, 2.503, 17.721], [1.894, 0.018, 17.316], [8.335, 6.962, 21.441], [3.032, 5.576, 19.605], [6.529, 5.31, 19.446], [6.476, 1.514, 17.131], [5.08, 7.801, 13.97], [6.309, 3.037, 15.872], [9.754, 1.861, 17.877], [6.585, 0.596, 21.732], [3.316, 2.598, 16.175], [10.056, 5.653, 19.625], [10.085, 9.725, 23.198], [1.337, 8.432, 22.828], [4.835, 9.684, 21.247], [1.337, 1.714, 21.442], [8.362, 9.53, 19.129], [1.314, 4.128, 19.137], [4.837, 4.435, 21.247], [6.587, 2.032, 23.258], [6.586, 9.723, 23.203], [4.836, 8.43, 22.831], [6.468, 5.745, 15.836], [8.336, 1.713, 21.441], [3.085, 0.596, 21.733], [3.022, 6.744, 17.73], [1.335, 6.962, 21.44], [4.947, 9.385, 19.13], [10.085, 5.848, 21.733], [4.837, 3.181, 22.83], [9.092, 0.055, 13.744], [8.442, 9.473, 15.714], [2.482, 9.41, 14.992], [3.145, 8.305, 19.299], [1.554, 10.508, 12.023], [2.374, 4.042, 11.743], [6.754, 6.86, 14.134], [3.246, 9.214, 12.235], [1.29, 2.933, 15.563], [4.453, 4.384, 15.336], [1.342, 7.962, 17.631], [2.49, 7.536, 13.672], [8.609, 8.127, 17.485], [9.99, 3.162, 19.391], [4.882, 0.094, 17.355], [4.86, 7.831, 17.631], [2.341, 4.277, 14.412], [10.391, 9.487, 15.996], [7.963, 4.177, 15.88], [4.562, 8.902, 15.66]]}, "run_times": ["melt and quench of 2 cells with the learned potential PET-MAD, 64 runs (164 atoms): 2,066 to 5,312 s each on 4 vCPUs (AMD EPYC, Intel Xeon).", "r²SCAN relaxation, 128 runs (164 atoms): 88 to 698 s each on 16 vCPUs (AMD EPYC, Intel Xeon).", "HSE06 single point, 4 runs (164 atoms): 453 to 908 s each on 16 vCPUs (AMD EPYC, Intel Xeon)."]}